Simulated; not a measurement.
{"material": "amorphous Ni₆₀Fe₁₃B₁₂Si₁₀Cr₅", "nominal_atomic_percent": {"B": 12.0, "Cr": 5.0, "Fe": 13.0, "Ni": 60.0, "Si": 10.0}, "how_its_cells_were_made": "The learned potential PET-OMat-S 1.0 cooled 6 melts of about 100 atoms (starting temperature 2600 to 3000 K) at 71 to 83 K/ps, with its pressure corrected to DFT's, to 45% of their starting temperature, and then to 300 K in a few ps. VASP, in r²SCAN at one k-point, with collinear spin from a ferromagnetic start, then relaxed each glass's atoms and volume at 0 K. So fast a quench leaves more disorder than a real glass has, and the composition may really crystallise or unmix.", "cell": "Number 2 of 6. One cell's values scatter about the glass's.", "atoms_in_the_cell": {"B": 12, "Cr": 5, "Fe": 13, "Ni": 60, "Si": 10}, "structure": {"method": "A learned potential's quench, relaxed in r²SCAN by VASP.", "cubic_cell_side_angstrom": 10.164, "positions_angstrom": {"B": [[5.21, 7.0, 5.63], [1.43, 9.7, 1.65], [9.93, 5.53, 6.45], [2.1, 0.36, 7.3], [9.14, 2.78, 7.47], [7.2, 1.37, 9.96], [6.58, 8.67, 3.26], [3.54, 5.47, 9.0], [2.77, 7.48, 3.22], [5.47, 1.86, 3.77], [9.61, 0.79, 4.78], [2.32, 4.73, 1.58]], "Cr": [[6.84, 2.02, 2.07], [3.84, 8.58, 1.29], [4.28, 6.15, 2.2], [4.4, 2.18, 9.69], [5.72, 4.15, 3.05]], "Fe": [[1.75, 1.21, 9.14], [2.52, 3.56, 8.65], [3.89, 6.29, 7.09], [7.56, 0.29, 4.16], [4.56, 8.4, 3.96], [0.2, 7.23, 9.61], [3.81, 10.12, 8.84], [8.39, 7.74, 3.6], [8.55, 4.68, 0.36], [1.14, 9.77, 5.44], [0.24, 1.33, 6.79], [7.81, 9.99, 1.83], [0.16, 3.1, 9.28]], "Ni": [[0.65, 3.83, 6.91], [5.69, 8.57, 9.15], [6.18, 0.89, 8.29], [4.55, 2.3, 1.87], [2.35, 8.5, 7.46], [6.12, 6.62, 3.85], [3.12, 4.16, 6.5], [6.66, 8.44, 5.29], [0.3, 9.47, 8.04], [7.35, 5.96, 1.91], [6.28, 8.02, 1.41], [1.69, 5.91, 8.2], [5.28, 6.25, 9.85], [0.6, 3.65, 2.47], [6.3, 3.92, 0.52], [3.95, 4.39, 0.49], [8.43, 6.68, 5.84], [5.42, 0.07, 2.78], [8.91, 7.91, 1.26], [8.7, 2.34, 0.69], [2.62, 6.46, 0.39], [4.76, 8.71, 6.83], [5.88, 5.01, 5.95], [2.35, 9.43, 3.36], [4.02, 1.84, 7.32], [3.91, 5.7, 4.62], [2.18, 2.89, 0.77], [8.99, 9.21, 5.76], [9.07, 1.71, 2.99], [7.99, 1.34, 6.48], [1.82, 5.75, 3.2], [0.56, 7.6, 4.28], [4.99, 4.18, 8.26], [9.85, 5.19, 4.42], [1.61, 5.85, 5.76], [1.91, 8.95, 9.93], [0.58, 1.28, 1.32], [7.76, 9.44, 9.66], [3.18, 3.73, 3.03], [9.56, 2.8, 5.03], [1.19, 7.75, 1.86], [7.5, 3.01, 8.66], [6.39, 7.04, 7.35], [2.81, 7.83, 5.28], [8.21, 4.26, 6.52], [9.01, 1.11, 8.79], [10.0, 9.62, 3.09], [3.58, 1.24, 3.84], [4.58, 3.07, 5.08], [2.26, 1.95, 5.83], [3.03, 0.66, 1.21], [7.07, 2.76, 4.63], [8.37, 3.9, 2.65], [5.63, 0.31, 0.48], [1.17, 1.53, 3.73], [9.38, 5.35, 8.38], [0.75, 5.03, 0.34], [5.61, 0.74, 5.58], [8.67, 7.83, 7.93], [7.63, 6.85, 9.79]], "Si": [[7.62, 5.06, 4.4], [7.16, 9.37, 7.25], [9.93, 9.68, 0.14], [9.79, 5.96, 2.23], [6.11, 2.74, 6.78], [3.48, 10.11, 5.68], [0.39, 7.62, 6.62], [7.01, 5.19, 8.4], [1.6, 3.78, 4.64], [3.67, 7.66, 9.0]]}}, "density": {"method": "The volume that VASP's r²SCAN gave after the learned potential's quench.", "known_error": "Against 31 measured amorphous metals it was 3% high on average, and its root-mean-square error in a change was 9%.", "g_per_cm3": 7.78}}